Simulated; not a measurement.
{"material": "amorphous SiO₂/largely crystalline HfO₂ with an oxide layer of 50% Mg and 50% Po, at 10.9×10¹⁴ cations/cm²", "family": "thinner and thicker dipole layers between amorphous silica and largely crystalline hafnia", "design": {"dopant": "Mg", "codopant": "Po", "share": 50, "cations": 12}, "added_cations_1e14_per_cm2": {"Mg": 5.44, "Po": 5.44}, "method": "Learned potentials made this structure. NEP89 quenched the two films, and PET-MAD relaxed them, and then, with every mass set to 25 u, melted the middle of the stack at 5000 K, held it at 3200 K for 4.5 ps, cooled it to 1400 K in 9 ps and then to 100 K, and relaxed it. r²SCAN at 500 eV (PAW, Γ point, dipole correction) then relaxed it for up to 12 steps, towards 0.12 eV/Å. Atoms tagged 0 stayed where the potentials put them, and those tagged 2 moved as one body. The undoped stacks' and crystalline oxides' values were calculated beforehand in the DFT code, with the same PAW files. A threshold shift is the vacuum step of a blank, which is the same stack with a layer of HfO₂, less this stack's. The blank's layer has as many cations as this one. What HSE06 adds to the blank is taken from a blank with eight. No cell was tested for whether bonds still join the silica to the hafnia.", "check_against_measurements": "At this dose the method failed its check. With La, Al and Y, mean shifts from the blank were 0.37 V off, where predicting no shift gives 0.29, though the three came out in the measured order. From the stack with no layer, which wasn't the check's zero, they were 0.20 V off. The measured values were interpolated or scaled from other doses, and the other elements and quantities are unchecked at this one. Measured with Mg alone, in other stacks: −0.2 V (Ritzenthaler et al., ICICDT 2015) and −0.5 V (Sato et al., VLSI Symposium 2008), both at unknown doses. No measured shift was compared for Po.", "limits": "There is no silicon channel, gate metal or fixed charge, and the layer was put at the interface by hand. The potentials have no explicit long-range electrostatics. PET-MAD's energies favour large dipoles more than r²SCAN's do, so it probably exaggerates differences between layers. The slab's free faces can set its gap. The melt's height is fixed by an assumed volume for each oxide, which the added thickness mostly repeats.", "note": "This is one small glass. Its step scatters from glass to glass by 0.6 to 1.2 V, depending on the layer, so only the mean of many is a prediction. A state's shares are as the DFT code divides it among the atoms, and another division would give other shares.", "zero_of_the_shifts": "The blank only adds HfO₂ to HfO₂, which should shift nothing, yet its vacuum step lies 0.41 ± 0.05 V from that of the stack with no layer, for an unknown cause. So the zero of these shifts is unsure by about that much, and those from the blank were mostly more negative than the measured ones.", "threshold_shift_of_all_cells_V": {"mean": -0.661, "standard_error": 0.072, "cells": 127, "mean_from_the_stack_with_no_layer": -0.252}, "r2SCAN": {"vacuum_step_hafnia_less_silica_eV": -1.117, "slab_gap_eV": 3.218, "highest_filled_state_shares": {"O": 0.93, "Si": 0.02, "Hf": 0.01, "Mg": 0.0, "Po": 0.04}, "lowest_empty_state_shares": {"O": 0.5, "Si": 0.0, "Hf": 0.06, "Mg": 0.01, "Po": 0.42}, "threshold_shift_V": -0.447, "largest_force_left_eV_per_angstrom": 0.393, "dopants": {"Mg": {"effective_coordination_number": 4.65, "oxygen_bond_angstrom": 2.04, "share_of_its_oxygens_on_Si": 0.39, "share_of_its_oxygens_on_Hf": 0.57}, "Po": {"effective_coordination_number": 4.82, "oxygen_bond_angstrom": 2.178, "share_of_its_oxygens_on_Si": 0.37, "share_of_its_oxygens_on_Hf": 0.63}}, "Si_O_Si_bridges": 38, "oxygens_on_one_Si": 20, "O_O_bonds": 0}, "structure_from_the_learned_potentials": {"cell_angstrom": [10.5, 10.5, 30.0], "elements": "O O O O O O Si O O O O O Si Si O O Si O O Si O O Si Si O O O Si O Si Si O O O O O Si O O O Si O O Si Si Si O Si Si Si Si Si O O Si Si O O O O O Si O O Si O O O O O O O Hf O Hf Hf O Hf Hf Hf O Hf O O O O O O O Hf Hf O Hf Hf O O O O Hf O O O Hf O O O O Hf O O O O O Hf O O O Hf Hf Hf O Hf O O O Hf Hf O O O O O O O O O O Hf Hf O O O Hf O Mg Mg O O Mg Po Po Po O O O O O Mg Po O O O O O Po Mg Mg O O O Po O O O", "tags": "110111010000111101000011111101010110011010100010111110011111100110000001211121212222122121212111212211212112111221112111122221221122122221211122111111111111111111111111111111", "positions_angstrom": [[9.39, 4.821, 11.338], [3.797, 3.609, 12.905], [5.738, 10.232, 6.296], [3.634, 3.975, 18.508], [1.61, 4.818, 11.872], [5.054, 2.282, 9.747], [6.43, 6.566, 7.524], [3.254, 9.544, 13.078], [1.25, 0.537, 7.409], [0.655, 1.933, 5.289], [3.642, 8.702, 6.734], [6.142, 5.999, 9.046], [7.189, 2.477, 17.27], [4.881, 6.507, 10.045], [10.049, 1.368, 9.13], [7.5, 6.386, 11.74], [0.728, 7.141, 7.925], [2.311, 1.965, 9.37], [9.621, 7.134, 5.379], [8.644, 1.46, 8.264], [10.139, 5.967, 7.683], [3.02, 0.403, 5.616], [3.175, 5.033, 12.293], [7.835, 4.785, 11.854], [5.272, 7.586, 11.201], [6.819, 3.884, 10.967], [7.116, 9.091, 12.052], [0.092, 4.603, 12.41], [0.461, 9.756, 5.184], [6.56, 7.592, 12.197], [0.999, 1.764, 8.446], [4.036, 5.4, 10.928], [2.16, 6.698, 7.273], [0.794, 7.379, 9.534], [5.657, 1.799, 17.493], [4.944, 6.432, 6.81], [1.363, 0.512, 5.793], [7.631, 2.459, 9.016], [10.238, 1.1, 14.424], [7.773, 0.113, 8.037], [3.806, 1.268, 9.514], [8.379, 9.39, 5.867], [7.674, 4.316, 13.383], [7.14, 9.61, 6.924], [4.124, 10.233, 6.674], [3.674, 7.267, 7.445], [6.999, 1.173, 11.236], [10.28, 2.947, 6.274], [2.529, 10.309, 11.846], [0.35, 8.273, 10.818], [0.717, 1.963, 13.501], [6.612, 2.416, 10.282], [0.066, 7.46, 12.166], [0.056, 8.493, 7.33], [9.87, 8.713, 5.877], [3.354, 2.948, 14.328], [10.35, 2.985, 12.633], [1.607, 0.976, 12.544], [7.365, 3.436, 18.621], [1.581, 9.326, 11.012], [9.498, 9.179, 10.508], [9.252, 5.818, 6.326], [8.962, 2.128, 6.812], [7.089, 3.512, 15.994], [0.571, 3.578, 17.154], [9.746, 4.379, 5.683], [3.961, 7.389, 9.04], [6.796, 8.162, 7.588], [7.65, 5.815, 6.732], [4.055, 0.388, 8.167], [0.745, 3.134, 7.589], [3.666, 0.38, 10.86], [5.315, 6.626, 23.286], [1.847, 7.276, 21.039], [8.938, 0.246, 19.455], [0.113, 2.965, 20.655], [5.314, 2.742, 24.76], [7.106, 7.984, 20.684], [3.564, 4.038, 24.39], [9.27, 10.474, 15.772], [1.815, 2.742, 24.762], [7.066, 9.289, 24.387], [0.065, 0.259, 23.001], [7.064, 2.788, 22.805], [8.736, 9.312, 20.902], [5.317, 7.994, 24.757], [5.314, 10.434, 24.812], [2.011, 7.43, 17.39], [3.562, 2.787, 22.805], [3.737, 2.322, 17.052], [3.565, 9.288, 24.387], [0.104, 4.132, 18.68], [7.062, 4.038, 24.389], [1.686, 0.438, 18.641], [3.207, 9.537, 19.453], [3.506, 1.555, 19.083], [3.565, 0.26, 22.998], [5.525, 9.313, 20.648], [8.812, 6.624, 23.287], [0.068, 8.038, 22.801], [0.4, 9.491, 19.419], [8.878, 1.529, 21.17], [0.065, 9.286, 24.388], [1.836, 1.598, 21.126], [3.566, 5.51, 23.0], [1.217, 7.912, 14.761], [5.199, 1.616, 21.12], [1.814, 6.624, 23.285], [3.143, 0.2, 17.07], [1.434, 4.982, 16.747], [7.31, 9.936, 15.693], [8.815, 7.993, 24.758], [8.814, 10.435, 24.816], [7.126, 2.746, 20.635], [7.049, 0.944, 19.543], [8.328, 9.065, 18.392], [0.065, 2.786, 22.807], [9.964, 7.476, 14.115], [10.413, 8.041, 20.726], [5.144, 0.228, 19.239], [10.291, 5.382, 13.831], [5.316, 1.375, 23.287], [3.566, 8.037, 22.803], [1.814, 5.184, 24.813], [5.314, 5.184, 24.814], [3.475, 2.934, 20.642], [1.814, 1.374, 23.289], [8.816, 2.743, 24.762], [8.814, 3.982, 20.744], [5.401, 6.882, 21.253], [8.811, 5.184, 24.816], [7.063, 5.51, 23.0], [1.826, 4.126, 20.723], [7.068, 8.039, 22.802], [1.814, 7.992, 24.756], [7.067, 0.262, 22.999], [1.815, 10.433, 24.815], [3.794, 8.058, 20.705], [0.064, 4.038, 24.391], [5.168, 6.379, 16.543], [0.499, 10.243, 16.959], [8.832, 6.783, 21.173], [8.816, 1.375, 23.29], [0.062, 5.51, 23.002], [8.858, 5.455, 19.481], [2.293, 6.408, 15.483], [7.928, 6.122, 15.381], [5.398, 4.074, 20.5], [4.087, 7.868, 13.575], [8.626, 10.387, 11.948], [5.459, 5.225, 18.688], [2.442, 10.025, 15.165], [9.196, 9.329, 13.743], [1.728, 2.913, 14.335], [3.25, 6.103, 13.527], [1.666, 2.364, 17.344], [3.769, 1.464, 14.909], [0.159, 8.33, 17.599], [7.188, 8.306, 16.847], [5.542, 9.221, 17.904], [3.731, 8.492, 15.464], [0.005, 1.532, 19.185], [9.397, 8.325, 16.067], [3.872, 3.817, 15.606], [1.769, 5.774, 18.723], [3.92, 8.154, 17.452], [8.86, 4.317, 14.964], [5.962, 7.318, 13.689], [10.354, 6.812, 19.006], [9.914, 3.347, 16.154], [6.11, 5.337, 14.94], [8.367, 1.319, 17.191], [4.059, 6.788, 19.063], [7.166, 6.591, 19.154]]}, "structure_after_r2SCAN": {"cell_angstrom": [10.5, 10.5, 30.0], "elements": "O O O O O O Si O O O O O Si Si O O Si O O Si O O Si Si O O O Si O Si Si O O O O O Si O O O Si O O Si Si Si O Si Si Si Si Si O O Si Si O O O O O Si O O Si O O O O O O O Hf O Hf Hf O Hf Hf Hf O Hf O O O O O O O Hf Hf O Hf Hf O O O O Hf O O O Hf O O O O Hf O O O O O Hf O O O Hf Hf Hf O Hf O O O Hf Hf O O O O O O O O O O Hf Hf O O O Hf O Mg Mg O O Mg Po Po Po O O O O O Mg Po O O O O O Po Mg Mg O O O Po O O O", "tags": "110111010000111101000011111101010110011010100010111110011111100110000001211121212222122121212111212211212112111221112111122221221122122221211122111111111111111111111111111111", "positions_angstrom": [[9.595, 4.641, 11.19], [4.097, 3.486, 12.721], [5.738, 10.232, 6.296], [4.169, 3.73, 18.331], [1.8, 4.565, 11.714], [5.083, 2.285, 9.754], [6.43, 6.566, 7.524], [3.332, 9.331, 12.894], [1.25, 0.537, 7.409], [0.655, 1.933, 5.289], [3.642, 8.702, 6.734], [6.142, 5.999, 9.046], [7.688, 2.36, 17.01], [4.897, 6.479, 10.002], [10.045, 1.374, 9.136], [7.734, 6.326, 11.614], [0.728, 7.141, 7.925], [2.323, 1.94, 9.375], [9.621, 7.134, 5.379], [8.644, 1.46, 8.264], [10.139, 5.967, 7.683], [3.02, 0.403, 5.616], [3.343, 4.855, 12.159], [8.04, 4.709, 11.706], [5.365, 7.472, 11.209], [6.906, 3.877, 10.91], [7.214, 9.005, 12.007], [0.289, 4.428, 12.278], [0.461, 9.756, 5.184], [6.739, 7.477, 12.106], [0.999, 1.764, 8.446], [4.109, 5.302, 10.784], [2.16, 6.698, 7.273], [0.839, 7.375, 9.515], [6.192, 1.66, 17.214], [4.944, 6.432, 6.81], [1.363, 0.512, 5.793], [7.62, 2.488, 8.946], [10.751, 0.889, 14.388], [7.773, 0.113, 8.037], [3.837, 1.27, 9.499], [8.379, 9.39, 5.867], [7.947, 4.213, 13.233], [7.14, 9.61, 6.924], [4.124, 10.233, 6.674], [3.674, 7.267, 7.445], [7.162, 1.169, 11.157], [10.28, 2.947, 6.274], [2.671, 10.24, 11.748], [0.412, 8.309, 10.762], [1.06, 1.9, 13.468], [6.655, 2.405, 10.244], [0.216, 7.441, 12.086], [0.056, 8.493, 7.33], [9.87, 8.713, 5.877], [3.724, 2.819, 14.168], [10.506, 2.853, 12.705], [1.922, 1.011, 12.426], [7.917, 3.249, 18.398], [1.58, 9.43, 10.893], [9.529, 9.175, 10.481], [9.252, 5.818, 6.326], [8.962, 2.128, 6.812], [7.547, 3.497, 15.821], [1.104, 3.395, 16.945], [9.746, 4.379, 5.683], [3.961, 7.389, 9.04], [6.796, 8.162, 7.588], [7.65, 5.815, 6.732], [4.055, 0.388, 8.167], [0.745, 3.134, 7.589], [3.817, 0.284, 10.768], [5.966, 6.245, 23.024], [2.48, 6.902, 20.749], [9.542, -0.123, 19.389], [0.717, 2.656, 20.4], [5.966, 2.361, 24.498], [7.773, 7.648, 20.397], [4.216, 3.657, 24.128], [9.671, 10.258, 15.629], [2.466, 2.362, 24.5], [7.718, 8.908, 24.125], [0.716, -0.122, 22.739], [7.716, 2.408, 22.543], [9.415, 8.968, 20.795], [5.969, 7.614, 24.495], [5.966, 10.054, 24.55], [2.58, 7.176, 17.244], [4.214, 2.407, 22.543], [4.234, 2.081, 16.819], [4.216, 8.908, 24.125], [0.674, 3.85, 18.509], [7.714, 3.658, 24.128], [2.301, 0.186, 18.572], [3.777, 9.327, 19.384], [4.139, 1.296, 18.833], [4.216, -0.12, 22.736], [6.171, 8.98, 20.409], [9.464, 6.244, 23.026], [0.72, 7.658, 22.539], [0.962, 9.177, 19.171], [9.486, 1.196, 20.949], [0.717, 8.905, 24.126], [2.443, 1.217, 20.764], [4.218, 5.13, 22.738], [1.424, 7.751, 14.722], [5.82, 1.262, 20.856], [2.466, 6.244, 23.023], [3.616, -0.045, 16.889], [1.992, 4.773, 16.562], [7.708, 9.69, 15.663], [9.467, 7.613, 24.496], [9.466, 10.054, 24.554], [7.735, 2.444, 20.387], [7.688, 0.692, 19.244], [8.619, 8.72, 18.478], [0.717, 2.405, 22.546], [10.158, 7.326, 14.031], [11.046, 7.682, 20.477], [5.752, -0.052, 19.056], [10.57, 5.285, 13.652], [5.968, 0.994, 23.025], [4.218, 7.657, 22.541], [2.466, 4.803, 24.551], [5.966, 4.804, 24.552], [4.104, 2.654, 20.384], [2.466, 0.994, 23.027], [9.468, 2.363, 24.5], [9.42, 3.646, 20.523], [6.042, 6.511, 20.945], [9.463, 4.803, 24.554], [7.715, 5.13, 22.738], [2.438, 3.789, 20.524], [7.72, 7.658, 22.54], [2.466, 7.612, 24.494], [7.719, -0.118, 22.737], [2.467, 10.053, 24.553], [4.434, 7.765, 20.475], [0.715, 3.658, 24.129], [5.739, 6.195, 16.432], [1.029, 9.939, 16.702], [9.474, 6.426, 20.904], [9.468, 0.995, 23.028], [0.714, 5.13, 22.74], [9.483, 5.096, 19.204], [2.622, 6.276, 15.293], [8.34, 6.086, 15.068], [6.008, 3.739, 20.307], [4.28, 7.711, 13.319], [8.689, 10.322, 11.951], [6.042, 4.975, 18.543], [2.693, 9.783, 15.106], [9.448, 9.231, 13.678], [2.092, 2.907, 14.215], [3.429, 5.933, 13.372], [2.174, 2.156, 17.105], [4.077, 1.319, 14.703], [0.771, 8.03, 17.36], [7.645, 8.039, 16.753], [5.965, 8.967, 17.691], [3.983, 8.216, 15.241], [0.538, 1.208, 18.953], [9.767, 8.127, 16.057], [4.393, 3.648, 15.408], [2.396, 5.496, 18.541], [4.458, 7.828, 17.155], [9.239, 4.176, 14.778], [6.174, 7.154, 13.592], [10.935, 6.518, 18.744], [10.384, 3.32, 15.982], [6.498, 5.211, 14.749], [8.853, 1.248, 16.781], [4.589, 6.527, 18.836], [7.794, 6.207, 18.885]]}, "run_times": ["melt and quench of 2 cells with the learned potential PET-MAD, 64 runs (174 atoms): 2,159 to 5,844 s each on 4 vCPUs (AMD EPYC, Intel Xeon).", "r²SCAN relaxation, 128 runs (174 atoms): 508 to 2,954 s each on 16 vCPUs (AMD EPYC, Intel Xeon).", "HSE06 single point, 4 runs (174 atoms): 959 to 1,443 s each on 16 vCPUs (AMD EPYC)."]}